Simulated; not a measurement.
{"material": "amorphous Be₀.₉Mg₀.₁O₁ on GaN", "family": "amorphous insulators on GaN and silicon carbide", "design": {"channel": "GaN", "host": "Be", "guest": "Mg", "share": 0.1, "nitrogen": 0}, "what": "one cell of amorphous Be₀.₉Mg₀.₁O₁", "formula": "Be68Mg7O75", "method": "Quenched from the melt with the learned potential PET-MAD, which also gave the vibrations, and relaxed with its cell in r²SCAN (our DFT code). The gap with vibrations is from one snapshot, so its difference from the gap at rest is noisy. A gap is at Γ. It passes over one filled level for every 20 anions, and up to as many empty ones that are spread over fewer than ten atoms. The optical permittivity is from r²SCAN in VASP.", "check_against_measurements": {"summary": "Barriers for holes were compared with 18 photoemission values from three groups, mostly of simple oxides on GaN. A change of insulator within one group's values was 0.63 eV off, against 1.03 eV for predicting no change, but among the metal oxides alone it was hardly better than predicting no change. Barriers for electrons failed the same check (1.6 eV off, no better than no change), and oxynitrides, the interface's own dipole and the other properties are unchecked.", "properties": {"barrier for holes": {"bar": "missed, with an error in a change of 0.63 eV, where 0.5 was allowed and predicting no change gives 1.03", "least_change_taken_as_resolved": "0.65 eV"}}, "failed": {"barrier for electrons": "an error in a change of 1.63 eV, against a bar of 0.50 and 1.60 for predicting no change"}}, "known_limit": "Against 12 measured cases on GaN and SiC, ten of this method's conduction edges were within about 0.8 eV, as often high as low. MgO's was about 3 eV too low, and that of an oxide of Al and Ti 1.5 eV too high. So a change in the barrier for electrons between insulators was no better than predicting none.", "caveats": ["By our own rule, a cell is partly crystallised if its cations' strongest Bragg peak is over half a perfect crystal's. Glassy ones have 0.15 to 0.4 of it, and some lie between.", "The hybrid's gaps of these glasses can miss those of real films by about 2 eV either way. Silica's is 9.9 eV against a measured 8.9 (Afanas'ev and Stesmans, 2000), and MgO's barriers on GaN are 2.3 eV for holes and 0.1 for electrons, against a measured 1.2 and 2.8 (Supardan and colleagues, 2019)."], "quench_ps": 14.4, "partly_crystallised": false, "density_g_cm3": 2.432, "optical_permittivity_zz": 2.675, "gap_ev": {"r2scan": 5.195, "hse06": 6.321, "dielectric_dependent_pbe0": 8.287, "dielectric_dependent_pbe0_with_vibrations": 7.9}, "cations": {"Be": {"anions_around": 3.515, "median_bond_angstrom": 1.606}, "Mg": {"anions_around": 4.714, "median_bond_angstrom": 2.048}}, "largest_force_left_ev_angstrom": 0.056, "structure_from_learned_potential": {"lattice_angstrom": [[11.076, 0.0, 0.0], [0.0, 11.076, 0.0], [0.0, 0.0, 11.076]], "sites_fractional": [["Be", 0.5525, 0.2097, 0.1991], ["O", 0.8963, 0.4911, 0.3167], ["Be", 0.2869, 0.4875, 0.7643], ["Be", 0.2183, 0.8053, 0.1951], ["O", 0.3756, 0.1653, 0.8803], ["O", 0.4453, 0.9495, 0.3028], ["O", 0.3059, 0.5773, 0.3108], ["O", 0.0489, 0.4874, 0.1506], ["Be", 0.5625, 0.6402, 0.9198], ["Be", 0.3441, 0.6267, 0.6428], ["Be", 0.6966, 0.6693, 0.5606], ["Be", 0.6472, 0.8889, 0.4613], ["O", 0.5604, 0.3481, 0.1992], ["Mg", 0.1478, 0.4784, 0.3034], ["Be", 0.3722, 0.6044, 0.0334], ["O", 0.3622, 0.9553, 0.013], ["Mg", 0.2636, 0.0314, 0.8314], ["Be", 0.669, 0.2094, 0.8974], ["Be", 0.2657, 0.0223, 0.0971], ["Be", 0.0742, 0.5873, 0.5355], ["O", 0.7347, 0.6283, 0.4248], ["O", 0.683, 0.8592, 0.8783], ["Be", 0.0953, 0.1565, 0.6285], ["Be", 0.9395, 0.4746, 0.7069], ["O", 0.0013, 0.5975, 0.6644], ["O", 0.0361, 0.4958, 0.8918], ["Be", 0.5855, 0.6337, 0.1605], ["Be", 0.1048, 0.4683, 0.0279], ["Be", 0.396, 0.5205, 0.4183], ["O", 0.8305, 0.498, 0.7923], ["O", 0.4041, 0.0073, 0.7116], ["Be", 0.9356, 0.7259, 0.7033], ["Be", 0.7374, 0.8327, 0.7515], ["O", 0.8699, 0.6402, 0.0018], ["Be", 0.4889, 0.0034, 0.0656], ["O", 0.5761, 0.9007, 0.0986], ["Be", 0.1257, 0.8435, 0.8479], ["Be", 0.892, 0.157, 0.9788], ["O", 0.6633, 0.5258, 0.6103], ["O", 0.3653, 0.6479, 0.5049], ["O", 0.1244, 0.694, 0.4664], ["Be", 0.6678, 0.2301, 0.4254], ["Be", 0.0961, 0.8826, 0.6207], ["Be", 0.9407, 0.4312, 0.2], ["O", 0.2483, 0.813, 0.3345], ["O", 0.3929, 0.7501, 0.7021], ["O", 0.3839, 0.1086, 0.4626], ["O", 0.7539, 0.9705, 0.7061], ["O", 0.3702, 0.8836, 0.5274], ["O", 0.7887, 0.9398, 0.4996], ["Be", 0.5478, 0.8658, 0.2416], ["O", 0.8077, 0.075, 0.2569], ["O", 0.1065, 0.4679, 0.4804], ["O", 0.1485, 0.1496, 0.7542], ["Mg", 0.8716, 0.2304, 0.5927], ["Be", 0.3312, 0.8796, 0.669], ["O", 0.7723, 0.712, 0.6893], ["Be", 0.3869, 0.3779, 0.5966], ["O", 0.1489, 0.3305, 0.0208], ["O", 0.3311, 0.735, 0.1215], ["Be", 0.271, 0.3934, 0.9749], ["Be", 0.8771, 0.9542, 0.6131], ["O", 0.6011, 0.0956, 0.8488], ["Be", 0.8911, 0.1553, 0.1883], ["Be", 0.0761, 0.9823, 0.2608], ["Be", 0.6437, 0.8231, 0.0082], ["O", 0.1174, 0.9318, 0.4931], ["O", 0.3919, 0.3484, 0.0283], ["O", 0.1612, 0.2904, 0.2803], ["Be", 0.3964, 0.6489, 0.2248], ["O", 0.9637, 0.8485, 0.6469], ["O", 0.4654, 0.5521, 0.1269], ["Be", 0.3203, 0.7066, 0.8247], ["Be", 0.8969, 0.5246, 0.9243], ["O", 0.4277, 0.6785, 0.9233], ["Be", 0.6825, 0.0418, 0.2831], ["O", 0.7624, 0.2042, 0.0055], ["O", 0.3643, 0.3908, 0.4652], ["O", 0.2315, 0.7752, 0.9251], ["Be", 0.6964, 0.0413, 0.5675], ["O", 0.5434, 0.5239, 0.3893], ["O", 0.8687, 0.3046, 0.1915], ["Be", 0.7872, 0.3221, 0.0744], ["Be", 0.349, 0.8149, 0.0023], ["Be", 0.3468, 0.9004, 0.3879], ["Be", 0.3877, 0.2029, 0.0262], ["Be", 0.0497, 0.3522, 0.5275], ["O", 0.64, 0.6811, 0.0339], ["O", 0.1941, 0.8849, 0.7214], ["Be", 0.0817, 0.609, 0.8], ["O", 0.2579, 0.372, 0.8271], ["O", 0.0924, 0.9782, 0.9074], ["O", 0.9493, 0.8569, 0.0566], ["O", 0.9725, 0.0811, 0.594], ["O", 0.5026, 0.1385, 0.0937], ["Be", 0.0267, 0.9761, 0.0371], ["Be", 0.4452, 0.7632, 0.5542], ["O", 0.5702, 0.998, 0.517], ["O", 0.1629, 0.9482, 0.1554], ["O", 0.968, 0.1, 0.0828], ["Be", 0.4723, 0.1028, 0.7946], ["O", 0.7162, 0.1791, 0.542], ["O", 0.6996, 0.5547, 0.2054], ["O", 0.78, 0.4455, 0.0075], ["O", 0.2437, 0.5433, 0.0121], ["Be", 0.4911, 0.0574, 0.3892], ["Be", 0.7562, 0.583, 0.0632], ["Be", 0.2576, 0.6805, 0.4092], ["Mg", 0.2865, 0.243, 0.4176], ["Be", 0.0121, 0.7987, 0.1662], ["O", 0.6569, 0.3254, 0.8303], ["Mg", 0.5536, 0.4189, 0.7274], ["Be", 0.4313, 0.0182, 0.565], ["Be", 0.0453, 0.0451, 0.4729], ["O", 0.6676, 0.9034, 0.3163], ["O", 0.9501, 0.1802, 0.8592], ["Be", 0.1126, 0.8201, 0.4056], ["Be", 0.4702, 0.4118, 0.117], ["Be", 0.048, 0.0898, 0.8337], ["Be", 0.1811, 0.2558, 0.1393], ["O", 0.3952, 0.498, 0.6788], ["O", 0.1359, 0.2235, 0.5132], ["O", 0.0059, 0.8578, 0.2964], ["Be", 0.6173, 0.4389, 0.2888], ["Be", 0.3484, 0.2694, 0.7925], ["Be", 0.7904, 0.5733, 0.3125], ["Be", 0.661, 0.4923, 0.4739], ["O", 0.2712, 0.1561, 0.1042], ["O", 0.2239, 0.6096, 0.7596], ["Be", 0.5878, 0.6664, 0.3873], ["Be", 0.1981, 0.6796, 0.0407], ["O", 0.0399, 0.0889, 0.3392], ["Be", 0.7244, 0.5784, 0.7349], ["O", 0.0156, 0.7385, 0.8428], ["O", 0.7051, 0.3693, 0.3935], ["Be", 0.9415, 0.7501, 0.9669], ["O", 0.9435, 0.2925, 0.4329], ["Be", 0.0629, 0.2267, 0.3718], ["O", 0.5854, 0.7563, 0.5098], ["Be", 0.7185, 0.4386, 0.8758], ["O", 0.9868, 0.3519, 0.6629], ["Be", 0.6789, 0.9897, 0.8232], ["O", 0.5264, 0.7183, 0.2646], ["O", 0.433, 0.2805, 0.6843], ["O", 0.1164, 0.7168, 0.1445], ["Mg", 0.0788, 0.3127, 0.8398], ["O", 0.5938, 0.1484, 0.3241], ["O", 0.6231, 0.5521, 0.8366], ["Mg", 0.8479, 0.9242, 0.3366], ["Be", 0.8504, 0.3628, 0.3562]]}, "structure_after_r2scan": {"lattice_angstrom": [[11.137, -0.058, -0.075], [-0.058, 11.116, -0.056], [-0.075, -0.056, 10.939]], "sites_fractional": [["Be", 0.5518, 0.2117, 0.2004], ["O", 0.8957, 0.4923, 0.3208], ["Be", 0.2848, 0.4877, 0.7622], ["Be", 0.2172, 0.8044, 0.1937], ["O", 0.3768, 0.1668, 0.8788], ["O", 0.4436, 0.9492, 0.2996], ["O", 0.306, 0.5765, 0.3078], ["O", 0.0505, 0.486, 0.1548], ["Be", 0.5624, 0.6406, 0.9208], ["Be", 0.3454, 0.627, 0.6408], ["Be", 0.6973, 0.672, 0.5635], ["Be", 0.6477, 0.8898, 0.4622], ["O", 0.5624, 0.3493, 0.197], ["Mg", 0.1529, 0.4729, 0.3064], ["Be", 0.3722, 0.6034, 0.0311], ["O", 0.3586, 0.9566, 0.0124], ["Mg", 0.2641, 0.0311, 0.8332], ["Be", 0.6679, 0.2098, 0.8968], ["Be", 0.2632, 0.0221, 0.0983], ["Be", 0.0749, 0.5858, 0.5363], ["O", 0.7355, 0.6318, 0.4275], ["O", 0.6792, 0.8592, 0.8787], ["Be", 0.0987, 0.1552, 0.6295], ["Be", 0.9402, 0.4741, 0.7091], ["O", 0.9987, 0.5965, 0.6625], ["O", 0.0347, 0.4977, 0.8921], ["Be", 0.5859, 0.6345, 0.1615], ["Be", 0.1041, 0.468, 0.0301], ["Be", 0.3976, 0.5202, 0.4155], ["O", 0.8298, 0.4961, 0.7917], ["O", 0.404, 0.0066, 0.712], ["Be", 0.936, 0.7252, 0.7015], ["Be", 0.7399, 0.8331, 0.7549], ["O", 0.8689, 0.6422, 0.0013], ["Be", 0.4847, 0.004, 0.0688], ["O", 0.5719, 0.9017, 0.0976], ["Be", 0.1263, 0.8432, 0.8471], ["Be", 0.8919, 0.1573, 0.9749], ["O", 0.6612, 0.5275, 0.6122], ["O", 0.3676, 0.648, 0.5029], ["O", 0.1253, 0.6919, 0.4661], ["Be", 0.6687, 0.2317, 0.4282], ["Be", 0.0967, 0.8816, 0.6188], ["Be", 0.9414, 0.4324, 0.2035], ["O", 0.248, 0.8104, 0.3344], ["O", 0.3915, 0.7511, 0.7027], ["O", 0.3844, 0.106, 0.4616], ["O", 0.7593, 0.9702, 0.7108], ["O", 0.3725, 0.8825, 0.5259], ["O", 0.7886, 0.9406, 0.5004], ["Be", 0.5457, 0.8656, 0.241], ["O", 0.8054, 0.0742, 0.2537], ["O", 0.1114, 0.4662, 0.4847], ["O", 0.1511, 0.1501, 0.7569], ["Mg", 0.8759, 0.2278, 0.5957], ["Be", 0.3315, 0.8797, 0.6685], ["O", 0.7747, 0.7124, 0.6925], ["Be", 0.3851, 0.38, 0.594], ["O", 0.1466, 0.3311, 0.0192], ["O", 0.3309, 0.7356, 0.1215], ["Be", 0.2687, 0.3935, 0.9739], ["Be", 0.8786, 0.9528, 0.6143], ["O", 0.6014, 0.0951, 0.8463], ["Be", 0.8905, 0.1547, 0.1882], ["Be", 0.0763, 0.9799, 0.2629], ["Be", 0.6416, 0.8243, 0.0092], ["O", 0.119, 0.9317, 0.4911], ["O", 0.3871, 0.3478, 0.0312], ["O", 0.1596, 0.2867, 0.2798], ["Be", 0.3963, 0.6499, 0.2244], ["O", 0.9651, 0.8471, 0.6445], ["O", 0.4661, 0.5526, 0.1251], ["Be", 0.3202, 0.7062, 0.8239], ["Be", 0.8973, 0.5255, 0.9253], ["O", 0.4279, 0.6754, 0.9214], ["Be", 0.6808, 0.0424, 0.2817], ["O", 0.7647, 0.2053, 0.003], ["O", 0.365, 0.3905, 0.46], ["O", 0.2328, 0.7748, 0.9232], ["Be", 0.6983, 0.0427, 0.569], ["O", 0.5447, 0.5246, 0.3885], ["O", 0.8696, 0.3044, 0.194], ["Be", 0.789, 0.3223, 0.0751], ["Be", 0.347, 0.817, 0.0041], ["Be", 0.3462, 0.9006, 0.3858], ["Be", 0.3851, 0.2031, 0.0263], ["Be", 0.0517, 0.3521, 0.53], ["O", 0.6405, 0.6839, 0.0363], ["O", 0.1949, 0.8848, 0.7205], ["Be", 0.0818, 0.6092, 0.7992], ["O", 0.2574, 0.372, 0.8246], ["O", 0.0917, 0.9777, 0.9066], ["O", 0.9468, 0.859, 0.0542], ["O", 0.976, 0.0793, 0.5949], ["O", 0.499, 0.1391, 0.0953], ["Be", 0.0217, 0.9781, 0.0333], ["Be", 0.4468, 0.7642, 0.5543], ["O", 0.5718, 0.9988, 0.518], ["O", 0.1645, 0.9475, 0.1599], ["O", 0.967, 0.1013, 0.0809], ["Be", 0.4721, 0.1017, 0.7965], ["O", 0.719, 0.1795, 0.5448], ["O", 0.7007, 0.5573, 0.207], ["O", 0.7827, 0.4461, 0.0102], ["O", 0.2433, 0.5429, 0.0109], ["Be", 0.4916, 0.0575, 0.3884], ["Be", 0.7567, 0.5852, 0.064], ["Be", 0.2579, 0.6794, 0.4081], ["Mg", 0.287, 0.2392, 0.4175], ["Be", 0.0109, 0.7987, 0.163], ["O", 0.6523, 0.3264, 0.8332], ["Mg", 0.5512, 0.4202, 0.7285], ["Be", 0.433, 0.0167, 0.5652], ["Be", 0.0472, 0.0444, 0.473], ["O", 0.6658, 0.9044, 0.3159], ["O", 0.9494, 0.177, 0.8542], ["Be", 0.1129, 0.8175, 0.4045], ["Be", 0.4705, 0.4129, 0.1161], ["Be", 0.049, 0.089, 0.8321], ["Be", 0.1784, 0.2542, 0.1372], ["O", 0.3938, 0.4996, 0.6783], ["O", 0.1377, 0.2218, 0.514], ["O", 0.0044, 0.8557, 0.2956], ["Be", 0.6196, 0.4397, 0.2883], ["Be", 0.3464, 0.269, 0.7894], ["Be", 0.793, 0.5763, 0.3159], ["Be", 0.6607, 0.4929, 0.4758], ["O", 0.267, 0.1555, 0.1004], ["O", 0.2221, 0.6087, 0.757], ["Be", 0.5888, 0.6671, 0.3883], ["Be", 0.198, 0.6785, 0.0373], ["O", 0.0359, 0.0874, 0.3387], ["Be", 0.7251, 0.5781, 0.737], ["O", 0.0166, 0.7384, 0.8423], ["O", 0.7059, 0.3703, 0.3964], ["Be", 0.9414, 0.7506, 0.965], ["O", 0.9451, 0.292, 0.4343], ["Be", 0.0622, 0.2252, 0.3714], ["O", 0.5865, 0.7577, 0.5129], ["Be", 0.7188, 0.438, 0.8777], ["O", 0.9898, 0.3521, 0.6664], ["Be", 0.678, 0.9889, 0.8237], ["O", 0.526, 0.7189, 0.2658], ["O", 0.4301, 0.2831, 0.6811], ["O", 0.1144, 0.7186, 0.1375], ["Mg", 0.0783, 0.3123, 0.8381], ["O", 0.5944, 0.1493, 0.3252], ["O", 0.6255, 0.5526, 0.8397], ["Mg", 0.8473, 0.9253, 0.3349], ["Be", 0.8514, 0.3633, 0.3584]]}, "run_times": ["r²SCAN and HSE06 on the channel's crystal in our DFT code (4 atoms): 11 s on 16 vCPUs (Intel Xeon).", "melt, quench and vibrations of the glass with PET-MAD, 6 runs (150 atoms): 2,165 to 2,335 s each on 4 vCPUs (Intel Xeon).", "r²SCAN relaxation of the glass in our DFT code, 6 runs (150 atoms): 106 to 310 s each on 16 vCPUs (AMD EPYC, Intel Xeon).", "levels of the glass in our DFT code, once with HSE06 and twice with dielectric-dependent PBE0, 6 runs (150 atoms): 158 to 509 s each on 16 vCPUs (AMD EPYC, Intel Xeon).", "melt and quench of the insulator on the channel with PET-MAD, 10 runs (335 atoms): 821 to 2,396 s each on 16 vCPUs (AMD EPYC, Intel Xeon).", "r²SCAN relaxation of the stack in our DFT code, 10 runs (425 atoms): 303 to 823 s each on 16 vCPUs (AMD EPYC, Intel Xeon)."]}